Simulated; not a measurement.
{"formula": "Sr2CaCu2O4Cl2", "space_group": "I4/mmm", "property": "altermagnetism and spin splitting", "method": {"name": "r²SCAN+U (U = 3 eV on Cu)", "program": "dft", "known_error": "Its classing of a given order agreed with a second analysis for all 137 antiferromagnets in our tests, so it is as sure as the calculated order and structure."}, "notes": ["The remaining notes are on the crystal's structure and ground state.", "In our tests on ten oxides and oxychlorides of divalent Cu, the gap in r²SCAN with a U missed measured ones by 0.4 eV on average, and was from 1.0 too narrow to 0.4 too wide.", "r²SCAN+U can choose the wrong magnetic order, or give one to a crystal that really has none."], "values": {"is_altermagnet": false, "largest_spin_moment_within_a_sphere_μB": 0.56}, "structure": {"cell": {"a": 3.911, "c": 22.22}, "sites": [["Sr", "4e", 0, 0, 0.1468], ["Ca", "2a", 0, 0, 0], ["Cu", "4e", 0, 0, 0.4326], ["O", "8g", 0, 0.5, 0.0703], ["Cl", "4e", 0, 0, 0.2993]], "relaxed_in": "r²SCAN+U (U = 3 eV on Cu)", "starting_structure": "a calculated one from the Open Quantum Materials Database"}, "ground_state": {"method": "r²SCAN+U", "program": "dft", "energy_above_hull_meV_per_atom": 7, "magnetic_order": "antiferromagnetic"}, "notes_on_the_results": {"notes": ["In the calculated order, spins are opposed in all of the Cu–Cu pairs at 2.99 Å and in all at 3.91 Å. The real crystal's pattern can be another.", "It isn't an altermagnet, since a translation takes one spin's atoms to the other's, which makes the two spins' bands the same at every k-point. None of the orders that were searched is one."]}}